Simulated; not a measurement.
{"formula": "SrZn3As3", "space_group": "P6_3/m", "property": "relaxed structure and formation energy", "method": {"name": "r²SCAN+rVV10", "program": "dft"}, "notes": ["A learned potential took the relaxation's first steps, and DFT finished it. No distortion of lower symmetry was looked for, except any that an order of spins or orbitals brings, so the crystal may be unstable against one.", "The hull is built from a list of measured and predicted phases of these elements, in the same method. Most of those were relaxed by a learned potential and then loosely by DFT, which in a few left the potential's cell as it was.", "The states at the Fermi level are averaged over about 0.1 eV.", "Our list of phases has no other structure of this formula, so none was compared."], "structure": {"cell": {"a": 9.73, "c": 4.182}, "sites": [["Sr", "2c", "1/3", "2/3", 0.25], ["Zn", "6h", 0.3915, 0.055, 0.25], ["As", "6h", 0.4079, 0.3149, 0.25]], "relaxed_in": "r²SCAN+rVV10", "before_relaxation": {"source": "a calculated one from the Alexandria database", "space_group": "P6_3/m", "cell": {"a": 9.927, "c": 4.225}, "sites": [["Sr", "2c", "1/3", "2/3", 0.25], ["Zn", "6h", 0.393, 0.056, 0.25], ["As", "6h", 0.4095, 0.3155, 0.25]]}}, "values": {"formation_energy_eV_per_atom": -0.498, "energy_above_hull_meV_per_atom": 140, "cohesive_energy_eV_per_atom": 2.81, "band_gap_eV": 0.0, "states_at_fermi_level_per_eV_per_atom": 0.37, "unenhanced_sommerfeld_coefficient_mJ_per_K2_per_mol_of_atoms": 0.87, "density_g_per_cm3": 4.93, "volume_Å3_per_atom": 24.49, "magnetic_order": "none", "dimensions_of_bonding": 3, "is_polar": false, "nearest_neighbours_Å": {"Zn–As": 2.43, "Sr–As": 3.21}, "neighbours": {"Sr": "6 As at 3.21 Å [SrAs₆ trigonal prism; 3 more As at 3.84 Å]", "Zn": "4 As (2 at 2.43, 1 at 2.45 and 1 at 2.69 Å) [ZnAs₄, with angles of 94, 110, 117 and 118°]", "As": "4 Zn (2 at 2.43, 1 at 2.45 and 1 at 2.69 Å) and 2 Sr at 3.21 Å"}, "shortest_distances_of_other_pairs_Å": {"Sr–Zn": 3.41, "Zn–Zn": 3.5}, "lowest_mixture_of_other_formulas": [{"formula": "SrZn2As2", "space_group": "P-3m1", "share_of_atoms": 0.714, "formation_energy_eV_per_atom": -0.813, "structure_is_from": "the Materials Project"}, {"formula": "Zn3As2", "space_group": "I4_1/acd", "share_of_atoms": 0.179, "formation_energy_eV_per_atom": -0.199, "structure_is_from": "the Materials Project"}, {"formula": "ZnAs2", "space_group": "P2_1/c", "share_of_atoms": 0.107, "formation_energy_eV_per_atom": -0.201, "structure_is_from": "the Materials Project"}], "energy_above_that_mixture_meV_per_atom": 140}, "notes_on_the_results": {"notes": ["Through its 6 As, Sr shares faces with 2 Sr, edges with 9 Zn, and corners with 6 Zn. Through its 4 As, Zn shares edges with 3 Sr and 2 Zn, and corners with 2 Sr and 8 Zn (Zn–As–Zn 116 to 130°).", "The formation energy is relative to fcc Sr (ferromagnetic in r²SCAN+rVV10, unlike the real metal; the moments lower that metal by about 8 meV per Sr atom), hcp Zn and grey As.", "No lower state came from starting with parallel spins."], "on_the_method": {"known_error": "On compounds with a large volume per atom in our tests, it missed measured formation enthalpies by 0.06 eV per atom and volumes by 1.7% on average. Its competing phases and elements may have used any of our builds. Put on one zero, their energies agreed within 0.13 meV per atom in nine of ten, but about one magnetic run in fifty ended in another state."}}, "run_times": {"relaxation_and_ground_state": ["The learned potential PET-MAD, first guess at the structure, which DFT may not use (14 atoms): 9 s on 4 vCPUs (AMD EPYC).", "r²SCAN+rVV10 single point, 2 runs (14 atoms): 22 s (144 k-points, light settings) and 47 s (54 k-points, spin-polarised) on 4 vCPUs (Intel Xeon).", "r²SCAN+rVV10 single point, 3 runs (14 atoms): from 8 s (300 k-points) to 15 s (144 k-points, spin-polarised, light settings) on 16 vCPUs, summing to 34 s.", "r²SCAN+rVV10 relaxation (14 atoms, 144 k-points, 6 steps): 14 s on 16 vCPUs (Intel Xeon).", "r²SCAN+rVV10 single point with band energies (14 atoms, 160 k-points, bands at 109 k-points): 22 s on 16 vCPUs (Intel Xeon).", "Together these used 24 vCPU-minutes."]}}